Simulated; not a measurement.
{"formula": "CsMnMo2O8", "space_group": "C2/m", "property": "Bader charges", "method": {"name": "r²SCAN+U (U = 1.7 eV on Mn and 2.7 eV on Mo), with Bader's analysis of the density", "program": "our DFT code", "known_error": "In our tests on over 100 crystals, our DFT code's and VASP's mean charges of an element differed by 0.01 e in the median, and by about 0.3 e at most, in perchlorates, where our DFT code's match a calculation with all the electrons."}, "notes": ["Sites are numbered by element in the order of the structure's list, and are given only where an element's atoms differ by 0.05 e or more.", "A Bader charge is not an oxidation state: in a salt it's usually smaller, and in an alloy it also counts how the atoms share the space.", "Our own script averages the atoms' charges, and gives any maximum of the density on a bond between two like atoms of a non-metal or metalloid to those atoms.", "The remaining notes are on the crystal's structure and ground state.", "In our tests on oxides, the gap in r²SCAN with a U missed measured ones by 0.5 eV on average, and was about as often too wide as too narrow.", "r²SCAN+U can choose the wrong magnetic order, or give one to a crystal that really has none."], "structure": {"cell": {"a": 9.614, "b": 5.667, "c": 8.423, "beta": 91.5}, "sites": [["Cs", "2a", 0, 0, 0], ["Mn", "2c", 0, 0, 0.5], ["Mo", "4i", 0.3668, 0, 0.6887], ["O", "4i", 0.2198, 0, 0.5646], ["O", "4i", 0.3202, 0, 0.8853], ["O", "8j", 0.0297, 0.2387, 0.3423]], "relaxed_in": "r²SCAN+U (U = 1.7 eV on Mn and 2.7 eV on Mo)", "starting_structure": "a calculated one from the Open Quantum Materials Database"}, "values": {"mean_charges_e": {"Cs": 0.92, "Mn": 1.95, "Mo": 2.75, "O": -1.05}, "charges_of_unlike_sites_e": {"O1": -1.01, "O2": -0.98, "O3": -1.1}, "mean_basin_volumes_Å3": {"Cs": 37.1, "Mn": 7.8, "Mo": 11.4, "O": 17.9}}, "ground_state": {"method": "r²SCAN+U", "program": "our DFT code", "energy_above_hull_meV_per_atom": 4, "magnetic_order": "antiferromagnetic"}, "notes_on_the_results": {"notes": ["The basins leave out 8% of the cell, where the density is under 0.001 electrons per bohr³."]}, "run_times": {"this_property": ["Our DFT code, r²SCAN+U single point with Bader charges (24 atoms, 90 k-points, spin-polarised): 96 s on 16 vCPUs (Intel Xeon)."]}}